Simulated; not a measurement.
{"formula": "Mg3Au12In", "space_group": "P4/mmm", "property": "optical response and colour of a metal", "method": {"name": "r²SCAN", "program": "dft", "known_error": "In our tests on 21 metals, its reflectance near 633 nm missed the measured one by 4 percentage points in the median, but by 19 to 28 in copper, TiN and AuAl₂, and in an earlier test by 38 in VN."}, "notes": ["The spectrum is that of independent particles, without local fields or spin–orbit coupling. The free electrons' damping isn't calculated, but taken as 0.1 eV. The transitions between bands are smeared by 0.1 eV, and their lifetimes, which would smooth peaks and dips, are left out.", "A reflectance is a flat surface's at normal incidence, and the colour is that of its mirror reflection in daylight. They and ε are means over polarisations. The film is free-standing and has that mean ε, and the sunlight is AM1.5G. The sphere is far smaller than the wavelength, and a value for a range is a mean over photon energy. The dip is the lowest clear local minimum from 390 to 750 nm, and its place is only rough.", "r²SCAN puts the filled d bands of Au too high, so any transitions from them begin too low, in a true metal by some tenths of an eV.", "The lowest plasmon is taken as the first energy at which ε₁ rises through zero with an ε₂ under 2, or under 5 if that zero is sharp."], "structure": {"cell": {"a": 4.132, "c": 16.486}, "sites": [["Mg", "1a", 0, 0, 0], ["Mg", "2g", 0, 0, 0.2467], ["Au", "1c", 0.5, 0.5, 0], ["Au", "1d", 0.5, 0.5, 0.5], ["Au", "2h", 0.5, 0.5, 0.246], ["Au", "4i", 0, 0.5, 0.123], ["Au", "4i", 0, 0.5, 0.369], ["In", "1b", 0, 0, 0.5]], "relaxed_in": "r²SCAN", "starting_structure": "a calculated one from the Alexandria database"}, "values": {"unscreened_plasma_energy_of_free_electrons_eV": 7.21, "least_unscreened_plasma_energy_over_polarisations_eV": 6.54, "polarisation_of_plasmon_and_onset": "across c", "lowest_plasmon_eV": null, "interband_onset_eV": null, "reflectance_percent": {"450 nm": 58, "550 nm": 63, "633 nm": 73, "650 nm": 75}, "permittivity_at_633_nm": {"ε1": -11, "ε2": 8.3}, "dip_in_reflectance": {"wavelength_nm": 490, "reflectance_percent": 55}, "interband_ε2": {"0.5 eV": 78, "0.75 eV": 25, "1 eV": 11, "1.25 eV": 5.8, "1.5 eV": 4.2, "2 eV": 7.7, "3 eV": 8.1, "5 eV": 4.5}, "plasmonic_quality_−ε1/ε2_at_633_nm": 1.4, "colour_CIELAB": {"L*": 84, "a*": 7, "b*": 6, "C*": 9}, "sunlight_absorbed_by_an_opaque_piece_percent": 21, "daylight_through_a_10_nm_film_percent": 40, "width_of_hyperbolic_range_eV": 0.0, "absorption_of_a_small_sphere_in_water_um2_per_um3": {"400 to 700 nm": 24, "700 to 1350 nm": 1.8}, "mean_interband_ε2_from_800_to_2500_nm": 18}, "ground_state": {"method": "r²SCAN", "program": "dft", "energy_above_hull_meV_per_atom": 24, "magnetic_order": "none"}, "notes_on_the_results": {"notes": ["The free electrons' plasma energy is 7.21 eV (7.5 across c and 6.5 along c). The plasmon is given for light polarised across c, where the crystal conducts best. That polarisation's ε₁ first rises through zero at 6.42 eV, but with an ε₂ of 3.9 that is too damped to count as a plasmon. With such a loss a zero counts only if its width is under a fifth of its energy, and this one's width is more than that energy. That polarisation has no plasmon up to 23 eV.", "Up to 8 eV, the mean ε₂ of the transitions between bands has a local peak of 11 at 2.7 eV. For light polarised across c, the ε₂ of the transitions between bands is already over 1 at 0.3 eV, the lowest energy that is looked at, so no onset is given.", "The absorption of a small sphere of it in water has no strong, clear peak between 0.5 and 5 eV, but rises to 92 μm² per μm³ by 5 eV. The sphere's plasmon needs ε₁ near −3.5 and a small ε₂.", "From 7.36 eV to 7.75 eV, ε₁ is negative for one polarisation and positive for another, and that is the widest of several such stretches. But to count as hyperbolic it has to be larger in size than ε₂ in both, and no such range is 0.05 eV wide. Within that stretch it comes nearest at 7.69 eV, where ε is −0.03 + 3.2i across c and 0.03 + 3.3i along c."]}, "run_times": {"this_property": ["r²SCAN single point with independent-particle optics (16 atoms, 256 k-points, 128-point k-mesh for the optics, 224 bands, k·p interpolation between the k-points): 4.3 min on 4 vCPUs (Intel Xeon)."]}}